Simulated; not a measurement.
{"formula": "Ta2Nb3Mo4", "space_group": "P-3m1", "property": "optical response and colour of a metal", "method": {"name": "r²SCAN", "program": "dft", "known_error": "In our tests on 21 metals, its reflectance near 633 nm missed the measured one by 4 percentage points in the median, but by 19 to 28 in copper, TiN and AuAl₂, and in an earlier test by 38 in VN."}, "notes": ["The spectrum is that of independent particles, without local fields or spin–orbit coupling. The free electrons' damping isn't calculated, but taken as 0.1 eV. The transitions between bands are smeared by 0.1 eV, and their lifetimes, which would smooth peaks and dips, are left out.", "A reflectance is a flat surface's at normal incidence, and the colour is that of its mirror reflection in daylight. They and ε are means over polarisations. The film is free-standing and has that mean ε, and the sunlight is AM1.5G. The sphere is far smaller than the wavelength, and a value for a range is a mean over photon energy.", "The lowest plasmon is taken as the first energy at which ε₁ rises through zero with an ε₂ under 2, or under 5 if that zero is sharp. The strongest peak of energy loss can lie far higher. Over 8 eV ε₁ often grazes zero, so the plasmon can be many eV wide, and another zero could have counted. Its energy hasn't been tested against measurement."], "values": {"unscreened_plasma_energy_of_free_electrons_eV": 6.41, "least_unscreened_plasma_energy_over_polarisations_eV": 6.07, "polarisation_of_plasmon_and_onset": "none, as they are those of the mean ε", "lowest_plasmon_eV": 10.96, "interband_onset_eV": null, "reflectance_percent": {"450 nm": 57, "550 nm": 58, "633 nm": 59, "650 nm": 59}, "permittivity_at_633_nm": {"ε1": -1.8, "ε2": 26}, "interband_ε2": {"0.5 eV": 95, "0.75 eV": 41, "1 eV": 33, "1.25 eV": 29, "1.5 eV": 25, "2 eV": 25, "3 eV": 21, "5 eV": 20}, "plasmonic_quality_−ε1/ε2_at_633_nm": 0.07, "colour_CIELAB": {"L*": 81, "a*": 1, "b*": 1, "C*": 1}, "sunlight_absorbed_by_an_opaque_piece_percent": 33, "daylight_through_a_10_nm_film_percent": 17, "width_of_hyperbolic_range_eV": 0.0, "absorption_of_a_small_sphere_in_water_um2_per_um3": {"400 to 700 nm": 11, "700 to 1350 nm": 4.2}, "mean_interband_ε2_from_800_to_2500_nm": 38}, "structure": {"cell": {"a": 4.551, "c": 8.426}, "sites": [["Ta", "2d", "1/3", "2/3", 0.2179], ["Nb", "1a", 0, 0, 0], ["Nb", "2d", "1/3", "2/3", 0.5655], ["Mo", "2c", 0, 0, 0.337], ["Mo", "2d", "1/3", "2/3", 0.889]], "relaxed_in": "r²SCAN", "starting_structure": "a guess, made by putting other elements into another crystal's structure, and relaxing or resizing it with learned potentials"}, "ground_state": {"method": "r²SCAN", "program": "dft", "energy_above_hull_meV_per_atom": 0, "magnetic_order": "none"}, "notes_on_the_results": {"notes": ["The free electrons' plasma energy is 6.41 eV (6.6 across c and 6.1 along c). The mean ε₁ first rises through zero at 3.45 eV, but with an ε₂ of 18 that is too damped to count as a plasmon. The lowest zero that is sharp, or has little loss, is the plasmon at 10.96 eV.", "The mean ε₂ of the transitions between bands is already over 1 at 0.3 eV, the lowest energy that is looked at, so no onset is given. A clear window, in which it stays under 1 just above the plasmon, is looked for only where the plasmon lies under 5 eV.", "The absorption of a small sphere of it in water has no strong, clear peak between 0.5 and 5 eV, but rises to 26 μm² per μm³ by 5 eV. The sphere's plasmon needs ε₁ near −3.5 and a small ε₂.", "From 4.11 eV to 4.29 eV, ε₁ is negative for one polarisation and positive for another, and that is the widest of several such stretches. But to count as hyperbolic it has to be larger in size than ε₂ in both, and no such range is 0.05 eV wide. Within that stretch it comes nearest at 4.21 eV, where ε is 0.95 + 21i across c and −0.85 + 20i along c."]}, "run_times": {"this_property": ["r²SCAN single point with independent-particle optics (9 atoms, 450 k-points, 154 bands, k·p interpolation between the k-points): 1.7 min on 4 vCPUs (AMD EPYC)."]}}